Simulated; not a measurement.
{"material": "amorphous B₇₀H₂₁N₉ at 2.498 g/cm³", "family": "covalent amorphous films", "design": {"base": "B", "second": "H", "second_percent": 21, "third": "N", "third_percent": 9, "fourth": null, "fourth_percent": 0, "packing": 105}, "nominal_atomic_percent": {"B": 70.0, "H": 21.0, "N": 9.0}, "method": "One cell of this glass, which learned potentials quenched from the melt and DFT then relaxed. One cell's values scatter about the glass's. Springs hindered gas molecules from forming while it was hot, and where there is Si they also hinder any O from bonding to C or H. The density is an input. So fast a quench leaves far more dangling bonds than a real film has, and the composition may really crystallise or unmix. VASP then calculated the cells in r²SCAN+rVV10 at one k-point, without spin. A cell counts as relaxed if no force is over 0.15 eV/Å. A learned potential proposes how the ions follow a strain or a field, and directions in which it slides are pinned. That can leave one cell's modulus a fifth too high. The moduli are Voigt's averages, an upper bound. Neighbours are counted within 0.4 Å of the sum of their covalent radii but not across four-membered rings, and their means are over the atoms other than hydrogen. The mean bond length averages each kind of bond's median, and leaves out bonds to hydrogen. The formation energy is from the elements' crystals and molecules, whose runs had their own cutoff and k-meshes, with no correction. The electrons' responses are plain r²SCAN's. The spectrum is of independent electrons on a finer mesh, with the empty bands raised by HSE06's shift. The index is at 633 nm, from ε∞ in a finite field, with that spectrum's dispersion. A defect's absorption can pull a cell's index below √ε∞.", "check_against_measurements": {"summary": "Against measurements on deposited films, at their measured densities, this method's mean error, and its root-mean-square error in a change, were: Young's modulus 15% high and 31% (9 cases, and 4 with no value); index 31% high and 76% (10 cases, and 7 with no value); dielectric constant κ 4% low and 23% (13 cases, and 1 with no value). Over amorphous materials of all sorts, they were 1% high and 2% for 50 bond lengths, and 1% high and 13% for 53 coordination numbers. The index did no better than predicting no change. No formation energy or thermal conductivity was compared.", "properties": {"Young's modulus": {"bar": "missed, with an error in a change of 31%, against a bar of 22% and 143% for predicting no change", "least_change_taken_as_resolved": "37%"}, "dielectric constant κ": {"bar": "missed, with an error in a change of 23%, against a bar of 15% and 40% for predicting no change", "least_change_taken_as_resolved": "27%"}, "mean bond length": {"bar": "missed, with an error in a change of 2.7% among films, against a bar of 2% and 22% for predicting no change", "least_change_taken_as_resolved": "4%"}, "mean coordination number": {"bar": "missed, with an error in a change of 13% (15% among films), against a bar of 10% and 69% for predicting no change", "least_change_taken_as_resolved": "17%"}}, "failed": {"refractive index": "an error in a change of 76%, against a bar of 3.5% and 18% for predicting no change"}}, "atoms_in_the_cell": {"B": 81, "H": 24, "N": 11}, "density_g_per_cm3": 2.498, "youngs_modulus_gpa": 374.337, "mean_coordination": 5.641, "mean_bond_length_angstrom": 1.724, "formation_energy_ev_per_atom": 0.034, "pressure_gpa": 21.12, "bulk_modulus_gpa": 233.752, "shear_modulus_gpa": 151.788, "failures": [], "structure_from_the_learned_potential": {"cubic_cell_side_angstrom": 8.881, "positions_angstrom": {"B": [[7.012, 6.595, 2.168], [5.53, 5.654, 1.852], [2.55, 1.331, 3.228], [7.569, 6.256, 4.252], [0.119, 2.326, 5.528], [4.295, 8.418, 7.47], [3.826, 7.826, 2.538], [5.104, 2.101, 8.373], [4.185, 4.175, 6.845], [3.677, 1.813, 4.462], [8.446, 7.473, 7.051], [2.492, 2.009, 7.17], [1.296, 7.518, 7.294], [7.97, 3.561, 6.175], [5.008, 5.136, 3.484], [5.614, 7.565, 6.787], [3.176, 6.181, 4.879], [7.5, 2.318, 3.014], [0.199, 2.535, 3.751], [3.389, 5.995, 8.788], [2.237, 5.999, 1.178], [8.221, 7.46, 5.293], [6.03, 6.377, 7.913], [8.258, 4.547, 7.527], [5.024, 6.503, 0.392], [0.291, 8.784, 4.476], [5.503, 7.891, 8.541], [5.003, 0.291, 2.352], [0.443, 0.074, 7.689], [6.633, 4.851, 8.131], [3.897, 6.557, 1.479], [6.696, 8.12, 2.984], [6.557, 1.197, 8.195], [8.342, 5.705, 2.84], [5.328, 0.32, 6.309], [6.405, 3.652, 3.72], [3.983, 7.154, 6.2], [4.406, 0.259, 4.966], [8.373, 6.209, 1.143], [6.549, 0.339, 1.606], [4.004, 3.077, 0.502], [6.985, 8.375, 6.145], [6.394, 4.105, 0.751], [2.99, 7.278, 7.536], [3.416, 1.665, 8.639], [5.17, 3.782, 8.211], [0.47, 5.895, 7.305], [3.594, 2.681, 5.995], [0.674, 6.67, 5.884], [7.438, 4.514, 4.838], [5.042, 8.164, 3.69], [2.371, 8.492, 3.187], [6.747, 2.453, 0.63], [7.947, 4.704, 0.347], [0.212, 4.626, 1.82], [2.702, 0.421, 4.633], [8.061, 1.372, 4.374], [8.119, 3.956, 3.332], [3.527, 4.406, 8.352], [5.175, 2.876, 6.721], [6.354, 3.224, 5.536], [4.095, 1.865, 2.708], [1.758, 6.376, 8.433], [2.449, 3.058, 8.55], [0.549, 6.646, 3.922], [7.493, 8.645, 4.424], [0.182, 3.869, 4.824], [5.38, 3.979, 2.272], [6.15, 5.626, 4.846], [3.302, 0.458, 1.957], [5.343, 6.021, 6.218], [5.977, 6.618, 3.49], [2.583, 3.741, 6.997], [0.907, 7.036, 0.866], [1.156, 1.326, 6.406], [5.162, 1.181, 3.833], [7.779, 6.163, 8.19], [4.139, 1.373, 7.134], [7.342, 1.945, 5.818], [3.514, 7.783, 4.332], [6.448, 2.016, 4.308]], "H": [[1.44, 3.076, 0.277], [1.035, 1.99, 1.945], [2.138, 4.87, 2.818], [0.281, 1.845, 8.683], [1.154, 4.503, 4.889], [2.262, 4.008, 1.419], [1.887, 3.106, 2.752], [4.394, 5.183, 6.219], [1.708, 6.902, 1.872], [7.484, 2.111, 8.438], [0.975, 8.177, 0.964], [0.347, 8.192, 2.471], [8.628, 0.673, 0.808], [0.04, 0.862, 6.833], [1.689, 4.345, 6.587], [3.393, 4.177, 4.391], [7.471, 8.287, 8.806], [1.632, 8.262, 5.919], [3.099, 8.569, 0.051], [1.489, 5.937, 3.86], [8.775, 3.56, 1.364], [1.824, 0.663, 0.461], [2.266, 5.891, 5.602], [8.844, 3.957, 8.456]], "N": [[3.657, 5.101, 4.055], [1.391, 2.228, 2.877], [1.741, 4.756, 1.865], [2.879, 0.558, 0.572], [0.355, 0.865, 0.027], [1.46, 0.285, 5.377], [6.61, 8.798, 0.146], [4.26, 3.099, 1.942], [7.192, 1.663, 1.746], [6.743, 0.894, 6.702], [0.908, 8.058, 3.308]]}}, "structure_relaxed_by_dft": {"cubic_cell_side_angstrom": 8.881, "positions_angstrom": {"B": [[6.996, 6.609, 2.192], [5.54, 5.733, 1.915], [2.529, 1.364, 3.222], [7.524, 6.326, 4.189], [0.101, 2.354, 5.555], [4.348, 8.428, 7.566], [3.816, 7.841, 2.545], [5.113, 2.099, 8.388], [4.203, 4.203, 6.837], [3.633, 1.829, 4.479], [8.466, 7.473, 7.057], [2.499, 2.006, 7.171], [1.341, 7.413, 7.168], [7.958, 3.608, 6.183], [5.02, 5.109, 3.421], [5.618, 7.55, 6.796], [3.135, 6.11, 4.798], [7.462, 2.352, 3.019], [0.185, 2.564, 3.754], [3.431, 6.035, 8.809], [2.267, 6.037, 1.197], [8.249, 7.464, 5.247], [6.086, 6.393, 7.915], [8.303, 4.554, 7.555], [5.07, 6.419, 0.392], [0.25, 8.831, 4.45], [5.523, 7.878, 8.618], [4.99, 0.329, 2.335], [0.368, 0.025, 7.696], [6.617, 4.865, 8.15], [3.945, 6.59, 1.479], [6.677, 8.107, 3.026], [6.577, 1.151, 8.205], [8.366, 5.745, 2.863], [5.286, 0.269, 6.319], [6.407, 3.671, 3.746], [4.013, 7.215, 6.191], [4.353, 0.255, 4.986], [8.372, 6.165, 1.159], [6.541, 0.321, 1.628], [4.022, 3.072, 0.507], [7.004, 8.388, 6.156], [6.429, 4.01, 0.73], [3.019, 7.314, 7.503], [3.412, 1.646, 8.636], [5.161, 3.775, 8.227], [0.468, 5.877, 7.245], [3.602, 2.701, 5.995], [0.682, 6.657, 5.849], [7.418, 4.533, 4.836], [5.024, 8.203, 3.695], [2.342, 8.51, 3.172], [6.786, 2.38, 0.608], [7.956, 4.674, 0.375], [0.234, 4.648, 1.838], [2.666, 0.424, 4.626], [8.042, 1.396, 4.378], [8.127, 3.991, 3.343], [3.524, 4.418, 8.363], [5.183, 2.891, 6.728], [6.339, 3.24, 5.55], [4.092, 1.891, 2.717], [1.837, 6.431, 8.421], [2.45, 3.062, 8.564], [0.558, 6.688, 3.891], [7.466, 8.641, 4.455], [0.196, 3.897, 4.829], [5.436, 3.995, 2.206], [6.166, 5.686, 4.888], [3.292, 0.473, 1.959], [5.346, 5.944, 6.3], [5.907, 6.637, 3.522], [2.576, 3.754, 7.002], [0.9, 6.982, 0.859], [1.162, 1.355, 6.384], [5.137, 1.179, 3.859], [7.821, 6.174, 8.217], [4.157, 1.377, 7.133], [7.322, 1.952, 5.834], [3.504, 7.757, 4.313], [6.414, 2.037, 4.323]], "H": [[1.451, 3.088, 0.309], [0.846, 1.695, 2.018], [2.177, 4.85, 2.852], [0.413, 1.824, 8.665], [1.173, 4.53, 4.874], [2.339, 4.044, 1.447], [1.707, 2.993, 2.408], [4.208, 5.343, 6.306], [1.687, 6.915, 1.884], [7.511, 2.05, 8.444], [0.935, 8.131, 0.829], [0.313, 8.204, 2.429], [8.605, 0.739, 0.807], [0.064, 0.891, 6.855], [1.665, 4.338, 6.591], [3.403, 4.108, 4.317], [7.512, 8.265, 8.828], [1.576, 8.239, 5.839], [3.068, 8.556, 0.07], [1.555, 6.045, 3.903], [8.853, 3.537, 1.447], [1.795, 0.66, 0.475], [2.339, 5.775, 5.59], [8.855, 3.934, 8.492]], "N": [[3.702, 5.041, 4.033], [1.309, 2.154, 2.808], [1.793, 4.779, 1.893], [2.84, 0.555, 0.576], [0.353, 0.839, 0.011], [1.409, 0.307, 5.35], [6.653, 8.778, 0.166], [4.278, 3.117, 1.948], [7.262, 1.641, 1.757], [6.751, 0.893, 6.726], [0.87, 8.103, 3.274]]}}, "run_times": ["melt and quenches on learned NEPs in LAMMPS, and an anneal on PET-MAD-S 1.6, 6 runs (114 to 120 atoms): 4,808 to 7,429 s each on 4 vCPUs (AMD EPYC, Intel Xeon).", "r²SCAN+rVV10 relaxation in VASP, 6 runs (114 to 120 atoms): 490 to 1,212 s each on 16 vCPUs (AMD EPYC, Intel Xeon).", "r²SCAN response to a field in VASP, 2 runs (118 to 120 atoms): 1,099 to 1,568 s each on 16 vCPUs (AMD EPYC).", "r²SCAN+rVV10 force constants in VASP, with no result: 444 s on 16 vCPUs (AMD EPYC).", "r²SCAN+rVV10 elastic constants in VASP, with no result, 2 runs: 453 to 458 s each on 16 vCPUs (AMD EPYC).", "HSE06 levels in VASP, 4 runs (114 to 120 atoms): 58 to 97 s each on 16 vCPUs (AMD EPYC).", "r²SCAN optical spectrum in VASP, 4 runs (114 to 120 atoms): 183 to 309 s each on 16 vCPUs (AMD EPYC, Intel Xeon).", "r²SCAN response to a field in VASP, with no result, 2 runs: 1,350 to 2,347 s each on 16 vCPUs (AMD EPYC, Intel Xeon).", "r²SCAN+rVV10 elastic constants in VASP, 4 runs (114 to 118 atoms): 697 to 1,719 s each on 16 vCPUs (AMD EPYC, Intel Xeon).", "r²SCAN+rVV10 force constants in VASP (118 atoms): 853 s on 16 vCPUs (AMD EPYC)."]}